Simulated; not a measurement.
{"material": "amorphous Si₆₇Al₂₄Ba₉ oxynitride with 48% N", "family": "silicate glasses and oxynitrides", "design": {"base": "Si", "second": "Al", "second_percent": 24, "third": "Ba", "third_percent": 9, "fourth": null, "fourth_percent": 0, "nitrogen": 48}, "nominal_atomic_percent": {"Al": 9.82, "Ba": 3.68, "N": 28.36, "O": 30.72, "Si": 27.42}, "method": "One cell of this glass, which learned potentials quenched from the melt and DFT then relaxed. One cell's values scatter about the glass's. Springs kept the hot anions from pairing. So fast a quench leaves more disorder than a real glass has, and the composition may really crystallise or unmix. VASP then calculated the cells in r²SCAN+rVV10 at one k-point, without spin. A cell counts as relaxed if no force is over 0.15 eV/Å. A learned potential proposes how the ions follow a strain or a field, and directions in which it slides are pinned. That can leave one cell's modulus a fifth too high. The moduli are Voigt's averages, an upper bound. Neighbours are counted within 1.32 times the cation's usual distance to its three nearest anions, and their means are over the cations. The mean bond length averages each kind of bond's median. The formation energy is from the elements' crystals and molecules, whose runs had their own cutoff and k-meshes, with no correction. The electrons' responses are plain r²SCAN's. The spectrum is of independent electrons on a finer mesh, with the empty bands raised by HSE06's shift. Tauc's line is fitted where α is 30,000 to 200,000 per cm, and no gap is given where it ends well below the cells' lowest transitions. The index is at 633 nm, from ε∞ in a finite field, with that spectrum's dispersion.", "check_against_measurements": {"summary": "Against measurements on dense films and bulk glasses of oxides and oxynitrides, this method's mean error, and its root-mean-square error in a change, were: density 1% low and 5% (45 cases); Young's modulus 18% low and 21% (29 cases); index 1% high and 3% (34 cases); dielectric constant κ 3% low and 37% (76 cases); Tauc gap 13% low and 23% (31 cases, and 1 with no value). Over amorphous materials of all sorts, they were 1% high and 2% for 50 bond lengths, and 1% high and 13% for 53 coordination numbers. No formation energy or thermal conductivity was compared.", "properties": {"density": {"bar": "met", "least_change_taken_as_resolved": "12%"}, "Young's modulus": {"bar": "missed, with an error in a change of 21% (23% among films), against a bar of 11% and 64% for predicting no change", "least_change_taken_as_resolved": "26%"}, "refractive index": {"bar": "missed, with an error in a change of 4.1% among films, against a bar of 3.5% and 19% for predicting no change", "least_change_taken_as_resolved": "7%"}, "dielectric constant κ": {"bar": "missed, with an error in a change of 37% (45% among films), against a bar of 15% and 90% for predicting no change", "least_change_taken_as_resolved": "45%"}, "Tauc gap": {"bar": "missed, with an error in a change of 23%, against a bar of 9% and 39% for predicting no change", "least_change_taken_as_resolved": "26%"}, "mean bond length": {"bar": "missed, with an error in a change of 2.7% among films, against a bar of 2% and 22% for predicting no change", "least_change_taken_as_resolved": "4%"}, "mean coordination number": {"bar": "missed, with an error in a change of 13% (15% among films), against a bar of 10% and 69% for predicting no change", "least_change_taken_as_resolved": "17%"}}}, "atoms_in_the_cell": {"Al": 10, "Ba": 4, "N": 30, "O": 32, "Si": 29}, "density_g_per_cm3": 3.088, "youngs_modulus_gpa": 126.619, "mean_coordination": 4.326, "mean_bond_length_angstrom": 1.942, "formation_energy_ev_per_atom": -2.075, "static_dielectric_constant": 8.609, "refractive_index": 1.782, "tauc_gap_ev": 4.854, "bulk_modulus_gpa": 93.468, "shear_modulus_gpa": 49.685, "electronic_dielectric_constant": 3.099, "hse06_gap_between_levels_at_gamma_ev": 4.073, "failures": [], "structure_from_the_learned_potential": {"cubic_cell_side_angstrom": 11.176, "positions_angstrom": {"Al": [[6.335, 10.688, 10.122], [3.26, 11.123, 2.912], [4.545, 3.644, 7.565], [2.667, 9.4, 9.472], [6.586, 3.319, 6.088], [7.587, 5.402, 3.923], [3.623, 6.905, 8.951], [11.07, 5.013, 11.079], [4.645, 8.813, 1.247], [1.753, 2.698, 0.6]], "Ba": [[7.973, 7.448, 9.028], [10.382, 2.588, 4.998], [7.796, 3.423, 10.068], [1.261, 9.25, 6.452]], "N": [[10.339, 8.496, 9.683], [1.327, 7.723, 3.733], [4.062, 5.009, 8.67], [1.387, 6.513, 6.345], [5.983, 1.013, 0.155], [3.004, 10.777, 8.35], [0.863, 6.566, 11.159], [10.532, 11.166, 6.493], [4.335, 10.53, 6.151], [3.762, 6.341, 10.847], [1.936, 7.849, 8.992], [3.632, 1.997, 7.102], [3.597, 1.276, 4.156], [4.434, 8.539, 8.48], [10.351, 0.182, 9.464], [6.355, 2.726, 7.903], [7.988, 4.314, 5.36], [1.588, 10.381, 2.375], [5.027, 4.21, 5.908], [8.498, 0.596, 4.576], [5.748, 9.149, 11.034], [1.408, 1.726, 8.984], [6.062, 1.374, 5.698], [7.689, 7.28, 4.056], [3.365, 1.984, 1.417], [3.414, 9.496, 3.864], [0.444, 5.408, 3.842], [8.085, 9.948, 10.412], [8.218, 0.495, 7.432], [1.635, 10.396, 10.641]], "O": [[6.11, 10.256, 4.237], [5.814, 11.058, 8.374], [5.26, 8.021, 5.139], [7.286, 10.219, 1.783], [2.41, 5.573, 1.93], [8.143, 5.209, 2.293], [10.18, 7.728, 4.754], [10.089, 7.05, 2.181], [10.29, 4.955, 6.48], [1.923, 3.252, 3.29], [4.62, 10.596, 1.83], [2.879, 8.151, 1.436], [5.0, 3.651, 11.012], [3.233, 5.768, 4.455], [10.443, 10.193, 0.725], [8.16, 4.953, 8.154], [4.481, 3.762, 3.262], [2.431, 3.897, 10.715], [6.369, 1.23, 2.894], [10.227, 2.358, 7.863], [9.371, 5.542, 0.088], [0.483, 3.933, 1.34], [8.448, 9.327, 5.927], [11.037, 6.18, 8.672], [0.687, 1.225, 0.44], [10.881, 3.637, 9.999], [5.784, 5.753, 3.847], [5.493, 7.927, 2.445], [8.495, 6.848, 6.534], [1.109, 4.075, 7.695], [3.873, 1.659, 9.844], [7.919, 7.611, 0.835]], "Si": [[0.35, 3.027, 8.654], [6.86, 0.55, 4.323], [6.117, 0.19, 1.664], [1.298, 4.614, 2.609], [9.881, 0.718, 7.892], [3.438, 2.567, 3.056], [2.221, 8.861, 2.899], [4.55, 4.834, 4.488], [4.764, 9.547, 4.844], [8.834, 6.363, 1.387], [3.827, 4.694, 10.32], [0.756, 0.544, 9.986], [8.934, 10.911, 5.94], [8.642, 7.877, 5.269], [6.036, 7.422, 3.836], [4.245, 1.104, 5.76], [6.639, 1.133, 7.437], [1.754, 6.307, 4.77], [0.447, 5.538, 7.287], [8.688, 5.202, 6.681], [2.431, 6.613, 0.65], [3.008, 1.275, 8.499], [9.8, 9.922, 10.347], [4.579, 2.054, 0.076], [10.952, 7.01, 3.518], [4.442, 10.038, 7.792], [0.451, 7.419, 9.671], [7.316, 9.115, 0.552], [0.81, 10.664, 0.938]]}}, "structure_relaxed_by_dft": {"cubic_cell_side_angstrom": 11.132, "positions_angstrom": {"Al": [[6.3, 10.663, 10.08], [3.224, 11.111, 2.877], [4.542, 3.603, 7.561], [2.499, 9.435, 9.566], [6.58, 3.303, 6.087], [7.59, 5.366, 3.917], [3.678, 6.898, 8.889], [11.049, 5.025, 10.944], [4.613, 8.777, 1.244], [1.725, 2.72, 0.624]], "Ba": [[7.38, 7.478, 8.83], [10.421, 2.574, 4.981], [7.865, 3.374, 10.051], [1.294, 9.225, 6.398]], "N": [[10.331, 8.474, 9.567], [1.323, 7.692, 3.723], [4.097, 4.995, 8.657], [1.408, 6.506, 6.342], [5.97, 1.012, 0.153], [3.109, 10.649, 8.429], [0.875, 6.587, 11.128], [10.509, 11.111, 6.46], [4.29, 10.468, 6.135], [3.777, 6.344, 10.821], [2.008, 7.852, 8.974], [3.61, 1.943, 7.104], [3.531, 1.283, 4.162], [4.694, 8.318, 8.21], [10.246, 0.22, 9.449], [6.32, 2.704, 7.89], [7.985, 4.294, 5.374], [1.513, 10.372, 2.407], [5.006, 4.158, 5.891], [8.48, 0.597, 4.533], [5.692, 9.109, 10.965], [1.419, 1.67, 8.955], [6.034, 1.352, 5.679], [7.666, 7.254, 4.038], [3.339, 1.947, 1.42], [3.389, 9.488, 3.833], [0.418, 5.394, 3.844], [8.018, 9.876, 10.323], [8.199, 0.517, 7.379], [1.538, 10.432, 10.677]], "O": [[6.079, 10.219, 4.212], [5.814, 10.979, 8.328], [5.222, 7.976, 5.097], [7.252, 10.153, 1.755], [2.404, 5.576, 1.934], [8.151, 5.179, 2.287], [10.148, 7.744, 4.746], [10.056, 7.048, 2.159], [10.275, 4.938, 6.503], [1.88, 3.249, 3.238], [4.592, 10.56, 1.817], [2.844, 8.172, 1.417], [5.005, 3.653, 11.017], [3.222, 5.734, 4.445], [10.308, 10.143, 0.725], [8.102, 4.968, 8.162], [4.458, 3.744, 3.236], [2.44, 3.896, 10.691], [6.346, 1.233, 2.878], [10.227, 2.347, 7.786], [9.358, 5.497, 0.062], [0.46, 3.969, 1.303], [8.365, 9.308, 5.913], [0.001, 6.073, 8.716], [0.585, 1.281, 0.51], [10.89, 3.585, 9.938], [5.781, 5.706, 3.835], [5.453, 7.863, 2.417], [8.484, 6.837, 6.528], [1.175, 4.014, 7.61], [3.882, 1.676, 9.818], [7.877, 7.555, 0.808]], "Si": [[0.399, 2.991, 8.583], [6.841, 0.55, 4.307], [6.096, 0.184, 1.655], [1.262, 4.633, 2.584], [9.846, 0.715, 7.851], [3.401, 2.564, 3.049], [2.183, 8.852, 2.897], [4.542, 4.802, 4.478], [4.734, 9.506, 4.816], [8.822, 6.326, 1.35], [3.845, 4.696, 10.305], [0.667, 0.605, 10.009], [8.911, 10.87, 5.898], [8.605, 7.86, 5.259], [6.016, 7.374, 3.807], [4.222, 1.08, 5.75], [6.617, 1.122, 7.407], [1.747, 6.278, 4.76], [0.501, 5.495, 7.273], [8.672, 5.194, 6.696], [2.432, 6.615, 0.654], [3.032, 1.207, 8.506], [9.727, 9.848, 10.261], [4.577, 2.058, 0.097], [10.897, 7.001, 3.51], [4.486, 9.883, 7.749], [0.484, 7.409, 9.629], [7.274, 9.051, 0.518], [0.69, 10.661, 1.0]]}}, "run_times": ["melt and quench on the learned potential PET-MAD-S 1.6 (with VASP's single points, to correct its pressure), 6 runs (98 to 105 atoms): 6,285 to 7,640 s each on 4 vCPUs (AMD EPYC).", "r²SCAN+rVV10 relaxation in VASP, 6 runs (98 to 105 atoms): 227 to 2,276 s each on 16 vCPUs (AMD EPYC, Intel Xeon).", "r²SCAN response to a field in VASP, 3 runs (100 to 105 atoms): 607 to 955 s each on 16 vCPUs (Intel Xeon).", "r²SCAN+rVV10 force constants in VASP, 3 runs (100 to 105 atoms): 433 to 787 s each on 16 vCPUs (AMD EPYC, Intel Xeon).", "r²SCAN+rVV10 elastic constants in VASP, 5 runs (98 to 105 atoms): 565 to 1,068 s each on 16 vCPUs (AMD EPYC, Intel Xeon).", "HSE06 levels in VASP, 3 runs (100 to 105 atoms): 139 to 230 s each on 16 vCPUs (AMD EPYC, Intel Xeon).", "r²SCAN optical spectrum in VASP, 3 runs (100 to 105 atoms): 478 to 577 s each on 16 vCPUs (AMD EPYC).", "r²SCAN response to a field in VASP (again, by damped steps, as the Born charges had missed their sum rule) (105 atoms): 2,264 s on 16 vCPUs (AMD EPYC)."]}